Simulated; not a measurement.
{"formula": "Lu2Ru3Si5", "space_group": "P4/mnc", "property": "Mössbauer parameters", "of": {"nucleus": "99Ru"}, "method": {"name": "r²SCAN", "program": "dft", "known_error": "In our tests its isomer shifts missed 11 measured ones by 0.06 mm/s on average, of a range of 1.9."}, "notes": ["The parameters are for atoms at rest. Velocities are for the γ ray of 89.4 keV. The coupling is eQVzz, for the excited level's tabulated quadrupole moment Q of +231 mb (Stone, IAEA, INDC(NDS)-0833, 2021). A site's number counts its element's sites in the structure's order.", "The isomer shift is against Ru metal, from the density at the nucleus by a straight line that is fitted to the measured shifts of 11 sites. Four of those are complex ions, which we calculated in salts of our own choice. We haven't compared this nucleus's calculated couplings with measured ones.", "Spin–orbit coupling is left out, which can move the gradients at and beside Lu. In our tests it moved some heavy elements' by next to nothing, and Bi's in Bi₂Se₃ by over half.", "Where the asymmetry is near 1, the signs and Vzz's axis say little."], "caution": "The crystal's structure or ground state is in some doubt; see the notes after the results.", "values": {"sites": {"Ru1": {"isomer_shift_mm_per_s": -0.26, "quadrupole_coupling_mm_per_s": -0.39, "Vzz_1e21_V_per_m2": -5.03, "asymmetry": 0.75, "Vzz_axis": "along c"}, "Ru2": {"isomer_shift_mm_per_s": -0.32, "quadrupole_coupling_mm_per_s": -0.21, "Vzz_1e21_V_per_m2": -2.71, "asymmetry": 0.91, "Vzz_axis": "at right angles to c (towards a neighbouring Si)"}}, "mean_isomer_shift_mm_per_s": -0.3}, "structure": {"cell": {"a": 10.617, "c": 5.514}, "sites": [["Lu", "8h", 0.072, 0.2366, 0], ["Ru", "4d", 0, 0.5, 0.25], ["Ru", "8h", 0.3561, 0.6251, 0], ["Si", "4e", 0, 0, 0.2439], ["Si", "8g", 0.1739, 0.6739, 0.25], ["Si", "8h", 0.1805, 0.4745, 0]], "relaxed_in": "r²SCAN", "starting_structure": "a measured one from the Crystallography Open Database"}, "ground_state": {"method": "r²SCAN", "program": "dft", "energy_above_hull_meV_per_atom": 0, "magnetic_order": "none"}, "notes_on_the_results": {"notes": ["By Löwdin's projections, Ru1's d orbitals hold 7.52 electrons, and dxy + dx²−y² − (dxz + dyz)/2 − dz² is −0.05, with z along the axis of Vzz; Ru2's d orbitals hold 7.53 electrons, and dxy + dx²−y² − (dxz + dyz)/2 − dz² is +0.03, with z along the axis of Vzz. These counts move charge from anions to cations, so they compare only between sites with like neighbours, and to about 0.03 electron. A positive imbalance makes Vzz more positive, but uneven p orbitals, which aren't counted, often outweigh it.", "The remaining notes are on the crystal's structure and ground state.", "Learned potentials relaxed some other structures of this formula and put them higher, and DFT didn't calculate them, so one may still be lower."]}, "run_times": {"this_property": ["r²SCAN single point with electric field gradients, 2 runs (40 atoms): 20 s (80 k-points) and 51 s (160 k-points) on 16 vCPUs.", "r²SCAN single point (40 atoms, 160 k-points): 79 s on 16 vCPUs (Intel Xeon).", "Together these used 40 vCPU-minutes."]}}